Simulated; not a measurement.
{"title": "H* + H* → H₂(g), at neighbouring atoms of two dimers in one row (Si–H and Si–H) on Ge(001)-2×1, with its top layer of Si", "sort": "recombinative desorption", "process": "epitaxy on Ge from the vapour, or its doping, pretreatment or contamination", "equation": "H* + H* → H₂(g)", "surface": "Ge(001)-2×1, with its top layer of Si: rows of dimers, eight to a cell. It is clean but for the reacting site. The site is neighbouring atoms of two dimers in one row (Si and Si), which each bear H. In the equation, * marks a group on the surface.", "series": [{"series": "recombinative desorption, as the top layers change (reaction: H* + H* → H₂(g); crystal: Ge; face: (001)-2×1; cover of the other sites: none; site: neighbouring atoms of two dimers in one row)", "what_changes": "the top layers", "here": "with its top layer of Si, at neighbouring atoms of two dimers in one row (Si–H and Si–H)"}, {"series": "recombinative desorption, as the site changes (reaction: H* + H* → H₂(g); crystal: Ge; face: (001)-2×1; cover of the other sites: none; top layers: with its top layer of Si)", "what_changes": "the site", "here": "at neighbouring atoms of two dimers in one row (Si–H and Si–H)"}, {"series": "recombinative desorption, as the reaction changes (crystal: Ge; face: (001)-2×1; cover of the other sites: none; site: neighbouring atoms of two dimers in one row; top layers: with its top layer of Si)", "what_changes": "the reaction", "here": "H* + H* → H₂(g), at neighbouring atoms of two dimers in one row (Si–H and Si–H)"}, {"series": "recombinative desorption, as the cover of the other sites changes (reaction: H* + H* → H₂(g); crystal: Ge; face: (001)-2×1; top layers: with its top layer of Si; at neighbouring atoms of two dimers in one row (Si–H and Si–H))", "what_changes": "the cover of the other sites", "here": "none"}], "method": {"slab": "The slab has 7 atomic layers, and was built at the bulk's r²SCAN+rVV10 lattice constants. Its lowest two layers are held, as is the underside's ending of H. The top's reconstruction and cover were chosen, and weren't tested against others. For this record DFT relaxed all but the 64 held atoms of the slab's 146 (Ge₉₆Si₁₆H₃₄), in a periodic cell of 16.00 by 16.00 Å at 90° (2.56 nm²) that is 25 Å high.", "dft": "Plane-wave PAW DFT in our DFT code, with a cutoff of 510 eV (around which the plane waves fade out), the single k-point (0.25, 0.25), Gaussian smearing of 0.02 eV and a dipole correction. Each gas is one molecule in a box, at the same cutoff. Structures were converged on r²SCAN+rVV10's own forces, to 0.03 eV/Å unless a doubt says otherwise, by our optimiser, in which a learned potential only chooses the next point. Each energy is then a single point with a search for lower electronic states, magnetic ones included. The values in HSE06-D3(BJ), rev-vdW-DF2 and RPBE are such single points on r²SCAN+rVV10's structures, and not those methods' own minima or saddles. RPBE has no dispersion term, so can put a state that dispersion binds, as it does a large adsorbed molecule, far too high.", "search": "Paths were searched with the potential PET-MAD (PET-MAD-S 1.6, learned from r²SCAN without spin), with D3(BJ) added. From 1 choice of reacting atoms it relaxed 96 poses with the bonds half made, tried to climb from 2 of them to saddles, and drove the bonds from 10 other starts, and found 12 paths, repeats included. One of the lowest paths was then tried in DFT. Each saddle has a negative curvature in DFT, and was followed down on both sides. A lower path, or another reaction altogether, may exist.", "zero_point_terms": "They are harmonic, from the vibrations of 9 atoms at and around the reacting bonds, with all the others held. Each is for r²SCAN+rVV10's own states, and needn't suit a method whose value is between others."}, "known_errors": ["This sort of step missed our check against measurements. Against 6 measured barriers to the desorption of H₂ from Si, Ge and diamond, and of HCl and HBr from Ge, with zero-point terms added and the lowest of our mechanisms for each, r²SCAN+rVV10 was off by 0.33 eV on average (15% of their mean size), and too high in 4. On the same structures the error was 0.34 eV (15%) in HSE06-D3(BJ), 0.43 eV (19%) in rev-vdW-DF2, 0.49 eV (21%) in RPBE. Of 8 differences over 0.3 eV between those cases, r²SCAN+rVV10 had the right sign in 8, and was off by 0.63 eV (39%) on average. Most of the references rest on desorption peaks with an assumed prefactor, and are uncertain by about 15%. The largest misses, on diamond, are each for one mechanism. ", "In 94 random steps of this kind, a second search with two to four times the tries found a path more than 0.1 eV lower, or one with no barrier, in 6, where barriers averaged 1.0 eV. Six slower ones hadn't ended, and neither search can find a mechanism that wasn't among its routes.", "On our structures, mostly of non-metals, VASP's single points repeated 133 of r²SCAN+rVV10's barriers to 0.008 eV on average (1% of their mean size), and 159 reaction energies to 0.012 eV (1%). A finer k-mesh moved such values by under 0.01 eV on average (under 1%), and by 0.17 eV at most.", "Energies are electronic ones, extrapolated to no smearing, with no zero-point, thermal or entropy terms and no spin–orbit coupling. They hold for this slab and coverage, and the slab's size wasn't varied for this case."], "doubts": ["Some of these results are doubtful; see the notes after them."], "reacting_bonds": {"site_and_mechanism": "the two groups join and leave", "bonds_to_form": ["H145–H146"], "bonds_to_break": ["Si11–H145", "Si15–H146"]}, "outcome": "One saddle was found on the path.", "values": [{"quantity": "barrier", "definition": "The energy of the saddle less that of the surface before the step.", "eV": {"r²SCAN+rVV10": 2.27, "HSE06-D3(BJ)": 2.25, "rev-vdW-DF2": 1.99, "RPBE": 2.04}, "agreement": "The slab's 3 methods with dispersion span 0.28 eV, or 12% of r²SCAN+rVV10's value.", "zero_point_term_to_add_eV": {"r²SCAN+rVV10": -0.1}}, {"quantity": "reverse barrier", "definition": "The energy of the saddle less that of the path's end.", "eV": {"r²SCAN+rVV10": 0.2, "HSE06-D3(BJ)": 0.23, "rev-vdW-DF2": 0.17, "RPBE": 0.24}, "agreement": "The slab's 3 methods with dispersion span 0.06 eV, or 30% of r²SCAN+rVV10's value.", "zero_point_term_to_add_eV": {"r²SCAN+rVV10": 0.03}}, {"quantity": "reaction energy", "definition": "The energy of the products apart less that of the surface before the step. It's negative where the step releases energy. The surface after is the lowest of 3 relaxed forms.", "eV": {"r²SCAN+rVV10": 1.98, "HSE06-D3(BJ)": 1.85, "rev-vdW-DF2": 1.42, "RPBE": 1.31}, "agreement": "The slab's 3 methods with dispersion agree on the sign, and span 0.56 eV, or 28% of r²SCAN+rVV10's value. RPBE, without dispersion, has the same sign as r²SCAN+rVV10.", "zero_point_term_to_add_eV": {"r²SCAN+rVV10": -0.16}}, {"quantity": "reaction energy before anything leaves", "definition": "The energy of the path's end less that of the surface before the step.", "eV": {"r²SCAN+rVV10": 2.07, "HSE06-D3(BJ)": 2.03}, "zero_point_term_to_add_eV": {"r²SCAN+rVV10": -0.13}}, {"quantity": "desorption energy of what leaves", "definition": "The energy of the products apart less that of the path's end. It includes the surface's relaxation afterwards, and no barrier to it was searched for.", "eV": {"r²SCAN+rVV10": -0.08, "HSE06-D3(BJ)": -0.18, "rev-vdW-DF2": -0.4}, "zero_point_term_to_add_eV": {"r²SCAN+rVV10": -0.03}}], "rate_constants": {"about": "log₁₀ of rates in s⁻¹ over one saddle at one site, by harmonic transition-state theory. Each takes its method's energies, and r²SCAN+rVV10's quantum vibrations of the atoms that the zero-point terms cover, with those under 50 cm⁻¹ raised to that. The spread is that of the methods with dispersion. It isn't the whole error, since tunnelling, other paths, anharmonic motion and the other atoms' entropy are left out. None is given where a barrier is too low for the theory, or from a molecule that the method binds by under 3kT. They haven't been checked against measurements, and aren't rates of growth or etching.", "tables": [{"of": "From the surface before the step over the saddle.", "rates": [{"celsius": 300, "log10_per_second": {"r²SCAN+rVV10": -5.7, "HSE06-D3(BJ)": -5.5, "rev-vdW-DF2": -3.2, "RPBE": -3.6}, "spread_in_decades": 2.5}, {"celsius": 400, "log10_per_second": {"r²SCAN+rVV10": -2.7, "HSE06-D3(BJ)": -2.6, "rev-vdW-DF2": -0.6, "RPBE": -1.0}, "spread_in_decades": 2.1}, {"celsius": 500, "log10_per_second": {"r²SCAN+rVV10": -0.6, "HSE06-D3(BJ)": -0.5, "rev-vdW-DF2": 1.3, "RPBE": 0.9}, "spread_in_decades": 1.9}]}]}, "states": {"about": "All of these are r²SCAN+rVV10's, unless a key names another method. An atom's number is its place in the cell, and a bonded neighbour is any atom within about 1.3 times the sum of the covalent radii, which at a saddle can be a mere contact. Energies count from the surface before the step, with any arriving gas far away. An imaginary wavenumber is from DFT's curvature along a direction that the optimiser's model gave, so its size is a lower limit. Stiff vibrations are the harmonic ones above 1300 cm⁻¹, of the atoms around the reacting bonds alone. Bader's charges are left out where their basins were doubtful, and on a slab with covalent bonds between like atoms, where their signs can mislead. Löwdin's are on another scale, and are too positive by the electrons that their orbitals miss, as their mean shows. Atoms' moments are Hirshfeld's. A slab's gap and edges are those of the whole thin slab at its k-points, surface states and underside included, so they aren't the material's own. Those points omit Γ, so they can overstate even the slab's gap, and serve only to compare states. Where a molecule has no bound empty level, its LUMO is a state of its box. The dipole is the whole cell's, and is positive where its positive end is on top.", "in_order": [{"state": "the surface before the step", "is": "a minimum", "energy_eV": 0.0, "lengths_Å": {"H145–H146": 3.99, "Si11–H145": 1.49, "Si15–H146": 1.49}, "stiff_vibrations_per_cm": [2161, 2165], "bonded_neighbours_Å": {"Si11": "H145 1.49, Si12 2.40, Ge23 2.42, Ge27 2.42", "Si15": "H146 1.49, Si16 2.40, Ge27 2.42, Ge31 2.42", "H145": "Si11 1.49", "H146": "Si15 1.49"}, "loewdin_charges_e": {"Si11": 0.22, "Si15": 0.2, "H145": -0.04, "H146": -0.04, "mean of all atoms": 0.03}, "moments_muB": {"cell": 0.0, "Si16": -0.57, "Si12": 0.57}, "gap_eV": {"r²SCAN+rVV10": 0.46, "HSE06-D3(BJ)": 0.79}, "band_edges_from_the_vacuum_eV": {"r²SCAN+rVV10": {"highest_filled": -5.11, "lowest_empty": -4.64}, "HSE06-D3(BJ)": {"highest_filled": -5.23, "lowest_empty": -4.44}}, "dipole_e_Å": -0.33}, {"state": "the path's start", "is": "a minimum", "energy_eV": 0.0, "lengths_Å": {"H145–H146": 3.99, "Si11–H145": 1.49, "Si15–H146": 1.49}}, {"state": "the saddle", "is": "a saddle", "energy_eV": 2.27, "lengths_Å": {"H145–H146": 0.83, "Si11–H145": 2.15, "Si15–H146": 2.15}, "angles_deg": {"Si11–H145–H146": 133, "Si15–H146–H145": 134}, "imaginary_wavenumber_per_cm": 289, "stiff_vibrations_per_cm": [2681], "bonded_neighbours_Å": {"Si11": "Si12 2.37, Ge27 2.40, Ge23 2.44", "Si15": "Si16 2.37, Ge27 2.38, Ge31 2.44", "H145": "H146 0.83", "H146": "H145 0.83"}, "loewdin_charges_e": {"Si11": 0.06, "Si15": 0.08, "H145": 0.02, "H146": 0.01, "mean of all atoms": 0.03}, "moments_muB": {"cell": 0.0, "Si16": -0.54, "Si12": 0.54, "Si11": -0.12, "Si15": 0.12}, "gap_eV": {"r²SCAN+rVV10": 0.4, "HSE06-D3(BJ)": 0.71}, "dipole_e_Å": -0.38}, {"state": "the path's end", "is": "a minimum", "energy_eV": 2.07, "lengths_Å": {"H145–H146": 0.74, "Si11–H145": 3.34, "Si15–H146": 3.33}, "stiff_vibrations_per_cm": [4381], "bonded_neighbours_Å": {"Si11": "Si12 2.31, Ge23 2.40, Ge27 2.40", "Si15": "Si16 2.31, Ge27 2.39, Ge31 2.40", "H145": "H146 0.74", "H146": "H145 0.74"}, "loewdin_charges_e": {"Si11": 0.07, "Si15": 0.07, "H145": 0.03, "H146": 0.03, "mean of all atoms": 0.03}, "moments_muB": {"cell": 0.0, "Si12": 0.45, "Si16": -0.44, "Si11": -0.43, "Si15": 0.43}, "gap_eV": {"r²SCAN+rVV10": 0.4, "HSE06-D3(BJ)": 0.7}, "dipole_e_Å": -0.39}, {"state": "the surface after the step", "is": "a minimum", "bonded_neighbours_Å": {"Si11": "Si12 2.34, Ge23 2.45, Ge27 2.45", "Si15": "Si16 2.34, Ge31 2.40, Ge27 2.40"}, "loewdin_charges_e": {"Si11": -0.07, "Si15": 0.26, "mean of all atoms": 0.03}, "gap_eV": {"r²SCAN+rVV10": 0.48, "HSE06-D3(BJ)": 0.82}, "band_edges_from_the_vacuum_eV": {"r²SCAN+rVV10": {"highest_filled": -5.23, "lowest_empty": -4.75}, "HSE06-D3(BJ)": {"highest_filled": -5.36, "lowest_empty": -4.54}}, "dipole_e_Å": -0.45}, {"state": "the leaving gas", "is": "a molecule of H₂", "lengths_Å": {"H145–H146": 0.74}, "stiff_vibrations_per_cm": [4431], "bonded_neighbours_Å": {"H145": "H146 0.74", "H146": "H145 0.74"}, "loewdin_charges_e": {"H145": 0.04, "H146": 0.04, "mean of all atoms": 0.04}, "homo_lumo_gap_eV": {"r²SCAN+rVV10": 10.91, "HSE06-D3(BJ)": 11.49}}]}, "structures": {"about": "Positions in Å of the reacting groups and the atoms that hold them, with the vacuum along +z. The slab is periodic in its plane, so two bonded atoms may be printed a cell apart. The minima and saddles are r²SCAN+rVV10's.", "the path's start": "Si11 8.83 8.02 15.29; Si12 11.22 7.99 15.24; Si15 8.77 12.01 15.28; Si16 11.18 11.98 15.27; Ge23 8.11 6.04 14.10; Ge27 8.13 10.01 14.09; Ge31 8.14 14.05 14.13; H145 8.31 8.00 16.68; H146 8.29 11.99 16.69", "the saddle": "Si11 8.81 8.14 15.29; Si12 11.18 8.00 15.19; Si15 8.79 11.92 15.21; Si16 11.16 11.97 15.23; Ge23 8.11 6.08 14.18; Ge27 8.13 10.00 13.95; Ge31 8.13 14.04 14.20; H145 8.60 9.64 16.81; H146 8.60 10.47 16.79", "the path's end": "Si11 8.86 7.99 15.21; Si12 11.17 7.97 15.15; Si15 8.83 12.04 15.14; Si16 11.14 12.01 15.21; Ge23 8.12 6.00 14.09; Ge27 8.11 10.00 14.12; Ge31 8.14 14.11 14.13; H145 8.86 9.71 18.08; H146 8.87 10.45 18.07"}, "notes_on_the_results": {"doubts": ["A further relaxation, which began with an unpaired electron on each lone dangling bond, lowered the surface before the step by 0.18 eV in r²SCAN+rVV10, and the values use that form. The way to it wasn't calculated, and any other state with two such bonds may be too high by about as much.", "In at least one state a bare dimer is flat, with opposed spins, where the clean face's are buckled. ", "The products apart lie below the path's end, so the surface or the molecule has rearranged, and the desorption energy is no plain binding energy."]}, "run_times": ["relaxations with the learned potential PET-MAD and D3(BJ) (146 atoms): 68 s on 8 vCPUs (AMD EPYC).", "r²SCAN+rVV10 relaxation in our DFT code, with the learned potential PET-MAD choosing the steps, 8 runs (144 to 148 atoms): 118 to 938 s each on 16 vCPUs (AMD EPYC, AMD EPYC 9755, Intel Xeon).", "r²SCAN+rVV10 single point in our DFT code, with a search for lower electronic states, 11 runs (144 to 146 atoms): 402 to 2,548 s each on 16 vCPUs (AMD EPYC, AMD EPYC 9755, Intel Xeon).", "search for the step's paths with the learned potential PET-MAD and D3(BJ) (146 atoms): 627 s on 16 vCPUs (Intel Xeon).", "r²SCAN+rVV10 search for saddles and their ends in our DFT code, with the learned potential PET-MAD choosing the steps (146 atoms): 2,606 s on 16 vCPUs (AMD EPYC).", "r²SCAN+rVV10 relaxation of a molecule in our DFT code, with the learned potential PET-MAD choosing the steps (2 atoms): 44 s on 8 vCPUs (Intel Xeon).", "r²SCAN+rVV10 single point of a molecule in our DFT code, with a search for lower electronic states (2 atoms): 81 s on 8 vCPUs (Intel Xeon).", "rev-vdW-DF2 single point of a molecule in our DFT code, with a search for lower electronic states (2 atoms): 16 s on 8 vCPUs (AMD EPYC 9755).", "RPBE single point of a molecule in our DFT code, with a search for lower electronic states (2 atoms): 7 s on 8 vCPUs (AMD EPYC 9755).", "HSE06-D3(BJ) single point of a molecule in our DFT code, with a search for lower electronic states (2 atoms): 16 s on 8 vCPUs (AMD EPYC 9755).", "rev-vdW-DF2 single point in our DFT code, with a search for lower electronic states (146 atoms): 348 s on 16 vCPUs (AMD EPYC).", "RPBE single point in our DFT code, with a search for lower electronic states (146 atoms): 264 s on 16 vCPUs (AMD EPYC).", "HSE06-D3(BJ) single point in our DFT code, with a search for lower electronic states (146 atoms): 1,554 s on 32 vCPUs (AMD EPYC 9755).", "rev-vdW-DF2 single points on 3 structures in our DFT code, with a search for lower electronic states (146 atoms): 3,289 s on 16 vCPUs (Intel Xeon).", "RPBE single points on 3 structures in our DFT code, with a search for lower electronic states (146 atoms): 3,015 s on 16 vCPUs (Intel Xeon).", "HSE06-D3(BJ) single points on 3 structures in our DFT code, with a search for lower electronic states (146 atoms): 4,583 s on 32 vCPUs (AMD EPYC 9755).", "r²SCAN+rVV10 force constants by finite differences in our DFT code, 4 runs (144 to 146 atoms): 854 to 9,826 s each on 16 vCPUs (AMD EPYC, Intel Xeon).", "r²SCAN+rVV10 force constants by finite differences in our DFT code (2 atoms): 42 s on 8 vCPUs (AMD EPYC 9755)."]}